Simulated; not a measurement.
{"formula": "C16H20INO2", "space_group": "P-1", "property": "orbital make-up of the electronic states", "method": {"name": "r²SCAN+rVV10, with Löwdin's projections of the states", "program": "our DFT code", "known_error": "In our tests on 61 crystals, our DFT code and VASP agreed within 0.05 eV on a centre and 1 point on a share nine times in ten, but another choice of orbitals often changes a share by 10 to 60% of itself, and typically moves a centre by 0.1 eV, or by 0.3 for an early metal's d and 0.7 for a metal's p."}, "notes": ["Our DFT code projects the states on free atoms' orbitals, made orthogonal by Löwdin's method, and our own script averages over energy, so counts and shares are approximate.", "A shell's centre is the mean energy of the middle 80% of its filled states, over all its element's atoms, and its marks are the means around their 10% and 90% points. Its count includes its share of the bonds, so a formally empty shell has one too.", "Energies are from the valence-band top, and states are counted down to −12 eV. A shell may have gaps between its marks, so its centre is a mean and needn't be a level. Weight in a distant band can pull a mark far out, and the centre too.", "The shares of the highest filled and the lowest empty state are means over any states that are degenerate with them. Those within 0.3 eV can differ, since a flatter band nearby can outweigh that state.", "The rest of the states lies in shells that aren't named, such as most elements' outer s, or in no orbital, as between the atoms.", "These states are calculated without spin–orbit coupling, which would split I 5p."], "caution": "Some of these results are doubtful; see the notes after them.", "values": {"filled_shells": {"C 2p": {"electrons_per_atom": 2.8, "centre_eV": -5.51, "lower_mark_eV": -9.5, "upper_mark_eV": -2.1}, "H 1s": {"electrons_per_atom": 0.6, "centre_eV": -6.2, "lower_mark_eV": -10.0, "upper_mark_eV": -3.6}, "O 2p": {"electrons_per_atom": 4.6, "centre_eV": -4.82, "lower_mark_eV": -8.6, "upper_mark_eV": -2.1}, "N 2p": {"electrons_per_atom": 2.6, "centre_eV": -6.45, "lower_mark_eV": -9.1, "upper_mark_eV": -2.7}, "I 5p": {"electrons_per_atom": 5.7, "centre_eV": -0.61, "lower_mark_eV": -0.9, "upper_mark_eV": -0.4}}, "shares_within_0.3_eV_of_the_valence_band_top_percent": {"C 2p": 77, "O 2p": 13, "I 5p": 5, "N 2p": 3, "H 1s": 2, "the rest": 1}, "shares_within_0.3_eV_of_the_conduction_band_bottom_percent": {"C 2p": 81, "N 2p": 12, "O 2p": 2, "H 1s": 2, "the rest": 3}, "shares_of_the_highest_filled_state_percent": {"C 2p": 77, "O 2p": 14, "I 5p": 4, "N 2p": 3, "H 1s": 2, "the rest": 1}, "shares_of_the_lowest_empty_state_percent": {"C 2p": 80, "N 2p": 14, "H 1s": 2, "O 2p": 1, "the rest": 2}}, "structure": {"cell": {"a": 6.835, "b": 10.121, "c": 11.391, "alpha": 101.73, "beta": 95.88, "gamma": 93.2}, "sites": [["C", "2i", 0.0858, 0.3326, 0.4487], ["C", "2i", 0.1413, 0.3236, 0.5779], ["C", "2i", 0.1607, 0.1519, 0.693], ["C", "2i", 0.1977, 0.2474, 0.8019], ["C", "2i", 0.1527, 0.0132, 0.6936], ["C", "2i", 0.2272, 0.2024, 0.9091], ["C", "2i", 0.1829, 0.9702, 0.8006], ["C", "2i", 0.2228, 0.0641, 0.9113], ["C", "2i", 0.2577, 0.0259, 0.0261], ["C", "2i", 0.2625, 0.8982, 0.0453], ["C", "2i", 0.294, 0.869, 0.1637], ["C", "2i", 0.3097, 0.9684, 0.2706], ["C", "2i", 0.2906, 0.6272, 0.0682], ["C", "2i", 0.3304, 0.935, 0.382], ["C", "2i", 0.329, 0.7039, 0.2849], ["C", "2i", 0.342, 0.7998, 0.3901], ["H", "2i", 0.0426, 0.3774, 0.6377], ["H", "2i", 0.0712, 0.6945, 0.5802], ["H", "2i", 0.091, 0.6103, 0.7846], ["H", "2i", 0.1199, 0.4363, 0.4392], ["H", "2i", 0.1348, 0.3772, 0.215], ["H", "2i", 0.2027, 0.355, 0.8037], ["H", "2i", 0.1181, 0.9415, 0.6082], ["H", "2i", 0.1428, 0.6169, 0.0194], ["H", "2i", 0.1726, 0.2674, 0.3893], ["H", "2i", 0.2543, 0.2755, 0.9943], ["H", "2i", 0.1775, 0.8625, 0.7983], ["H", "2i", 0.2852, 0.1113, 0.1025], ["H", "2i", 0.2921, 0.3667, 0.6107], ["H", "2i", 0.2399, 0.8134, 0.9688], ["H", "2i", 0.3039, 0.0733, 0.2643], ["H", "2i", 0.334, 0.014, 0.4623], ["H", "2i", 0.3213, 0.5344, 0.0981], ["H", "2i", 0.3394, 0.5971, 0.2833], ["H", "2i", 0.361, 0.7685, 0.4759], ["H", "2i", 0.3974, 0.6494, 0.0086], ["O", "2i", 0.0222, 0.4124, 0.1761], ["O", "2i", 0.1276, 0.1826, 0.5833], ["N", "2i", 0.3051, 0.7373, 0.1755], ["I", "2i", 0.4665, 0.6511, 0.7371]], "relaxed_in": "r²SCAN+rVV10", "starting_structure": "a measured one from the Crystallography Open Database"}, "ground_state": {"method": "r²SCAN+rVV10", "program": "our DFT code", "energy_above_hull_meV_per_atom": 164, "magnetic_order": "none"}, "notes_on_the_results": {"notes": ["What a shell has below the lowest energy that is counted, as in the 2s bands of N, O and F, is left out, so its count can be short. That limit may run through a band here, so the marks and centres of H 1s may depend on it.", "The remaining notes are on the crystal's structure and ground state.", "In our tests on crystals of molecules, so narrow a gap in r²SCAN+rVV10 was typically 25 to 40% narrower than HSE06's, which may itself be too narrow."]}, "run_times": {"this_property": ["Our DFT code, r²SCAN+rVV10 single point with density of states (80 atoms, 36 k-points, 240-point k-mesh for the density of states): 3.3 min on 16 vCPUs (AMD EPYC)."]}}